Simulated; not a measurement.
{"formula": "Mg3Pd3Sn", "space_group": "Cmmm", "property": "orbital make-up of the electronic states", "method": {"name": "r²SCAN, with Löwdin's projections of the states", "program": "our DFT code", "known_error": "In our tests on 61 crystals, our DFT code and VASP agreed within 0.05 eV on a centre and 1 point on a share nine times in ten, but another choice of orbitals often changes a share by 10 to 60% of itself, and typically moves a centre by 0.1 eV, or by 0.3 for an early metal's d and 0.7 for a metal's p."}, "notes": ["Our DFT code projects the states on free atoms' orbitals, made orthogonal by Löwdin's method, and our own script averages over energy, so counts and shares are approximate.", "A shell's centre is the mean energy of the middle 80% of its filled states, over all its element's atoms, and its marks are the means around their 10% and 90% points. Its count includes its share of the bonds, so a formally empty shell has one too.", "Energies are from the Fermi level, and states are counted down to −12 eV, or −17 for Sn 5s and Sn 5p. A shell may have gaps between its marks, so its centre is a mean and needn't be a level. Weight in a distant band can pull a mark far out, and the centre too.", "Densities of states are of both spins, and are converged to about 5%, except beside narrow peaks and in dips. Those at the Fermi level are averaged over about 0.1 eV, so beside a steep edge they take in its tail.", "These states are calculated without spin–orbit coupling, which would split Sn 5p."], "caution": "Some of these results are doubtful; see the notes after them.", "structure": {"cell": {"a": 9.116, "b": 9.099, "c": 6.12}, "sites": [["Mg", "4g", 0.248, 0, 0], ["Mg", "4i", 0, 0.2421, 0], ["Mg", "4j", 0, 0.2595, 0.5], ["Pd", "4k", 0, 0, 0.2628], ["Pd", "8m", 0.25, 0.25, 0.2456], ["Sn", "4h", 0.2622, 0, 0.5]], "relaxed_in": "r²SCAN", "starting_structure": "a calculated one from the Alexandria database"}, "values": {"filled_shells": {"Pd 4d": {"electrons_per_atom": 9.6, "centre_eV": -3.44, "lower_mark_eV": -4.7, "upper_mark_eV": -2.2}, "Sn 5s": {"electrons_per_atom": 1.5, "centre_eV": -7.83, "lower_mark_eV": -9.3, "upper_mark_eV": -2.2}, "Sn 5p": {"electrons_per_atom": 3.3, "centre_eV": -3.19, "lower_mark_eV": -5.7, "upper_mark_eV": -0.5}}, "states_at_the_fermi_level_per_eV_per_atom": 0.36, "mean_states_per_eV_per_atom_in_ranges_from_the_fermi_level": {"−1.5 to 0 eV": 0.34, "−0.3 to 0 eV": 0.34, "0 to 0.3 eV": 0.39, "0 to 1.5 eV": 0.32}, "shares_at_the_fermi_level_percent": {"Sn 5p": 25, "Pd 4d": 23, "Sn 5s": 2, "the rest": 50}, "states_at_the_fermi_level_per_eV_per_atom_of_its_element": {"Pd 4d": 0.19, "Sn 5s": 0.06, "Sn 5p": 0.61}}, "ground_state": {"method": "r²SCAN", "program": "our DFT code", "energy_above_hull_meV_per_atom": 49, "magnetic_order": "none"}, "notes_on_the_results": {"notes": ["Within 1.5 eV of the Fermi level the density of states, per eV and atom and averaged over about 0.1 eV, is highest (0.41) at −0.40 eV. Within 1.5 eV of the Fermi level it is lowest (0.24) at the upper end of that range.", "The rest of the states lies in shells that aren't named, such as most elements' outer s, or in no orbital, as between the atoms. At the Fermi level it is so large that the named shells are a poor description. Most metals' empty p shells aren't projected on, so their neighbours' counts and shares take in part of that weight."]}, "run_times": {"this_property": ["Our DFT code, r²SCAN single point with density of states (14 atoms, 6×6×6 k-mesh, 1,100-point k-mesh for the density of states): 50 s on 16 vCPUs (Intel Xeon)."]}}